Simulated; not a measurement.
{"formula": "Ti3P2S8", "space_group": "P-3m1", "property": "band gap", "method": {"name": "HSE06, without phonons or spin–orbit coupling", "program": "The DFT code, with its own PAW data", "known_error": "In our tests on 44 magnetic insulators of 3d metals, HSE06 missed the measured gap, mostly an edge of absorption, by 0.7 eV on average, and was usually too wide."}, "notes": ["HSE06 can hold up moments and open a false gap in a compound that is really a metal, as many with one d electron or a mixed valence are.", "The remaining notes are on the crystal's structure and ground state.", "Without a U, r²SCAN+rVV10 can turn an insulating sulfide or selenide with moments into a metal, as r²SCAN did GaV₄S₈ in our tests, though most such metals had no gap in HSE06 either.", "r²SCAN+rVV10 can give a metal moments that are too large, or that the real one lacks, and can choose the wrong order."], "values": {"band_gap_eV": 0.55, "gap_type": null, "least_direct_gap_eV": null, "sizes_of_the_largest_moments_within_atomic_spheres_μB": {"Ti": 0.8}}, "structure": {"cell": {"a": 6.932, "c": 7.063}, "sites": [["Ti", "3e", 0.5, 0, 0], ["P", "2d", "1/3", "2/3", 0.3465], ["S", "2d", "1/3", "2/3", 0.8092], ["S", "6i", 0.1725, 0.8275, 0.2159]], "relaxed_in": "r²SCAN+rVV10", "starting_structure": "a calculated one from the Open Quantum Materials Database"}, "ground_state": {"method": "r²SCAN+rVV10", "program": "dft", "energy_above_hull_meV_per_atom": 128, "band_gap_eV": 0.0, "magnetic_order": "ferromagnetic"}, "notes_on_the_results": {"notes": ["By itself the majority spin has a gap of 0.55 eV, and the minority spin one of 1.37.", "The band edges were sought over the whole zone, but the least direct gap wasn't.", "HSE06's state is the lowest that the DFT code found in a search among other orbitals, spin states and valences, in the ground state's cell and magnetic order.", "It lies 5.0 meV per atom below the state that HSE06 reaches without a search, which over the whole zone has no gap, or one under 0.05 eV.", "Atoms of Ti whose moments are alike in size in r²SCAN+rVV10, at about 0.55 μB, have from 0.18 to 0.80 μB in it.", "Its electrons have less symmetry than the structure, which wasn't relaxed in that state.", "A distortion would probably widen the gap.", "The search can miss a lower state, and doesn't try orders of the charges or orbitals that need a larger cell.", "The gap is from a k-mesh of 64 points, and changes by under 1% on one of 216.", "The structure was relaxed as a metal's, since r²SCAN+rVV10 leaves it no gap."]}, "run_times": {"this_property": ["HSE06 single point (13 atoms, 4×4×4 k-mesh, spin-polarised): 74 s on 16 vCPUs (Intel Xeon).", "HSE06 search for a lower state of the electrons (13 atoms, 4×4×4 k-mesh, spin-polarised): 7.6 min on 16 vCPUs (Intel Xeon).", "HSE06 single point with a search for the band edges (13 atoms, 4×4×4 k-mesh, spin-polarised): 34 s on 16 vCPUs (Intel Xeon).", "HSE06 single point with a search for the band edges, on a denser k-mesh (13 atoms, 6×6×6 k-mesh, spin-polarised): 1.8 min on 16 vCPUs (Intel Xeon).", "HSE06 single point, repeated for the band edges of the state without a search (13 atoms, 4×4×4 k-mesh, spin-polarised): 32 s on 16 vCPUs (Intel Xeon).", "HSE06 single point for the band edges of the state without a search (13 atoms, 4×4×4 k-mesh, spin-polarised): 13 s on 16 vCPUs (Intel Xeon).", "Together these used 3.2 vCPU-hours."]}}